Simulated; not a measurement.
{"formula": "Sr2TaN3", "space_group": "C2/c", "property": "infrared spectrum", "method": {"name": "r²SCAN, from the harmonic vibrations at Γ and the Born charges", "program": "dft", "known_error": "In our tests of r²SCAN on 200 measured infrared and Raman lines of 41 crystals, half of the frequencies were within 1.6% and nine in ten within 7%, soft ones worst, but no intensity was compared with a measurement."}, "notes": ["By symmetry, the optical modes are 17Ag + 19Bg, seen in Raman spectra alone; and 16Au + 17Bu, seen in infrared spectra alone.", "Only a few kinds of bond are examined in naming a mode's motion, so it may also stretch others.", "The lines are at their harmonic, transverse frequencies. Stability away from Γ wasn't calculated. Intensities are areas, averaged over directions and for a mole of the formula as it's written. A relative one has the largest as 100, and is null where symmetry forbids the line. Brackets give the direction of the field that is absorbed. Only the main shares of the kinetic energy are given.", "The values leave out spin–orbit coupling.", "The remaining notes are on the crystal's structure and ground state.", "The gap in r²SCAN is typically 20 to 30% too narrow, by our tests."], "caution": "Some of these results are doubtful; see the notes after them.", "structure": {"cell": {"a": 6.014, "b": 11.276, "c": 12.593, "beta": 92.23}, "sites": [["Sr", "8f", 0.2309, 0.116, 0.4234], ["Sr", "8f", 0.2445, 0.2013, 0.8594], ["Ta", "8f", 0.2347, 0.4982, 0.3364], ["N", "4e", 0, 0.5822, 0.25], ["N", "4e", 0, 0.9999, 0.25], ["N", "8f", 0.1714, 0.3373, 0.3745], ["N", "8f", 0.2117, 0.0934, 0.0411]], "relaxed_in": "r²SCAN", "starting_structure": "a measured one from the Crystallography Open Database"}, "values": {"infrared_active_lines": 33, "strongest_line_cm-1": 742, "its_intensity_km_per_mol": 1556, "total_intensity_km_per_mol": 6542, "highest_polar_longitudinal_frequency_cm-1": 966, "lines": [{"frequency_cm-1": 43, "symmetry": "Bg", "relative_intensity": null, "raman_active": true, "kinetic_energy": "Ta 53%, Sr 34%"}, {"frequency_cm-1": 67, "symmetry": "Bu (⊥ b)", "relative_intensity": 0, "raman_active": false, "kinetic_energy": "Sr 60%, Ta 32%"}, {"frequency_cm-1": 70, "symmetry": "Ag", "relative_intensity": null, "raman_active": true, "kinetic_energy": "Ta 60%, Sr 27%"}, {"frequency_cm-1": 70, "symmetry": "Au (∥ b)", "relative_intensity": 0, "raman_active": false, "kinetic_energy": "Sr 76%, Ta 16%"}, {"frequency_cm-1": 82, "symmetry": "Ag", "relative_intensity": null, "raman_active": true, "kinetic_energy": "Sr 74%"}, {"frequency_cm-1": 98, "symmetry": "Ag", "relative_intensity": null, "raman_active": true, "kinetic_energy": "Sr 86%"}, {"frequency_cm-1": 98, "symmetry": "Bg", "relative_intensity": null, "raman_active": true, "kinetic_energy": "Sr 71%, Ta 22%"}, {"frequency_cm-1": 99, "symmetry": "Au (∥ b)", "relative_intensity": 0, "raman_active": false, "kinetic_energy": "Sr 86%"}, {"frequency_cm-1": 100, "symmetry": "Bu (⊥ b)", "relative_intensity": 3, "raman_active": false, "kinetic_energy": "Sr 68%, Ta 18%"}, {"frequency_cm-1": 101, "symmetry": "Bu (⊥ b)", "relative_intensity": 4, "raman_active": false, "kinetic_energy": "Sr 79%"}, {"frequency_cm-1": 104, "symmetry": "Bg", "relative_intensity": null, "raman_active": true, "kinetic_energy": "Sr 81%, Ta 16%"}, {"frequency_cm-1": 109, "symmetry": "Bg", "relative_intensity": null, "raman_active": true, "kinetic_energy": "Ta 62%, Sr 29%"}, {"frequency_cm-1": 123, "symmetry": "Au (∥ b)", "relative_intensity": 0, "raman_active": false, "kinetic_energy": "Sr 68%, Ta 21%"}, {"frequency_cm-1": 129, "symmetry": "Ag", "relative_intensity": null, "raman_active": true, "kinetic_energy": "Sr 98%"}, {"frequency_cm-1": 133, "symmetry": "Bg", "relative_intensity": null, "raman_active": true, "kinetic_energy": "Sr 80%, Ta 15%"}, {"frequency_cm-1": 135, "symmetry": "Bu (⊥ b)", "relative_intensity": 8, "raman_active": false, "kinetic_energy": "Sr 71%"}, {"frequency_cm-1": 135, "symmetry": "Ag", "relative_intensity": null, "raman_active": true, "kinetic_energy": "Sr 72%, Ta 21%"}, {"frequency_cm-1": 136, "symmetry": "Au (∥ b)", "relative_intensity": 1, "raman_active": false, "kinetic_energy": "Sr 92%"}, {"frequency_cm-1": 138, "symmetry": "Bg", "relative_intensity": null, "raman_active": true, "kinetic_energy": "Sr 82%"}, {"frequency_cm-1": 143, "symmetry": "Bu (⊥ b)", "relative_intensity": 2, "raman_active": false, "kinetic_energy": "Sr 70%, N 18%"}, {"frequency_cm-1": 144, "symmetry": "Au (∥ b)", "relative_intensity": 1, "raman_active": false, "kinetic_energy": "Sr 83%"}, {"frequency_cm-1": 152, "symmetry": "Bg", "relative_intensity": null, "raman_active": true, "kinetic_energy": "Sr 69%, Ta 26%"}, {"frequency_cm-1": 157, "symmetry": "Au (∥ b)", "relative_intensity": 8, "raman_active": false, "kinetic_energy": "Sr 75%, Ta 18%"}, {"frequency_cm-1": 159, "symmetry": "Ag", "relative_intensity": null, "raman_active": true, "kinetic_energy": "Sr 78%"}, {"frequency_cm-1": 163, "symmetry": "Bg", "relative_intensity": null, "raman_active": true, "kinetic_energy": "Sr 59%, Ta 21%, N 20%"}, {"frequency_cm-1": 166, "symmetry": "Ag", "relative_intensity": null, "raman_active": true, "kinetic_energy": "Sr 62%, N 23%, Ta 15%"}, {"frequency_cm-1": 166, "symmetry": "Bu (⊥ b)", "relative_intensity": 3, "raman_active": false, "kinetic_energy": "Sr 55%, Ta 38%"}, {"frequency_cm-1": 168, "symmetry": "Bu (⊥ b)", "relative_intensity": 4, "raman_active": false, "kinetic_energy": "Sr 50%, N 43%"}, {"frequency_cm-1": 174, "symmetry": "Ag", "relative_intensity": null, "raman_active": true, "kinetic_energy": "Sr 57%, N 24%, Ta 18%"}, {"frequency_cm-1": 174, "symmetry": "Bg", "relative_intensity": null, "raman_active": true, "kinetic_energy": "Sr 59%, Ta 25%, N 16%"}, {"frequency_cm-1": 175, "symmetry": "Au (∥ b)", "relative_intensity": 0, "raman_active": false, "kinetic_energy": "Ta 39%, N 33%, Sr 28%"}, {"frequency_cm-1": 180, "symmetry": "Bu (⊥ b)", "relative_intensity": 8, "raman_active": false, "kinetic_energy": "Sr 53%, N 28%, Ta 20%"}, {"frequency_cm-1": 189, "symmetry": "Ag", "relative_intensity": null, "raman_active": true, "kinetic_energy": "Ta 37%, N 37%, Sr 26%"}, {"frequency_cm-1": 196, "symmetry": "Bg", "relative_intensity": null, "raman_active": true, "kinetic_energy": "N 61%, Sr 32%"}, {"frequency_cm-1": 209, "symmetry": "Au (∥ b)", "relative_intensity": 0, "raman_active": false, "kinetic_energy": "Ta 47%, N 29%, Sr 24%"}, {"frequency_cm-1": 218, "symmetry": "Ag", "relative_intensity": null, "raman_active": true, "kinetic_energy": "Ta 59%, N 27%"}, {"frequency_cm-1": 229, "symmetry": "Au (∥ b)", "relative_intensity": 2, "raman_active": false, "kinetic_energy": "N 73%"}, {"frequency_cm-1": 263, "symmetry": "Au (∥ b)", "relative_intensity": 6, "raman_active": false, "kinetic_energy": "N 82%"}, {"frequency_cm-1": 266, "symmetry": "Bu (⊥ b)", "relative_intensity": 2, "raman_active": false, "kinetic_energy": "N 91%"}, {"frequency_cm-1": 272, "symmetry": "Bg", "relative_intensity": null, "raman_active": true, "kinetic_energy": "N 97%"}, {"frequency_cm-1": 283, "symmetry": "Bg", "relative_intensity": null, "raman_active": true, "kinetic_energy": "N 99%"}, {"frequency_cm-1": 304, "symmetry": "Bu (⊥ b)", "relative_intensity": 23, "raman_active": false, "kinetic_energy": "N 89%"}, {"frequency_cm-1": 307, "symmetry": "Ag", "relative_intensity": null, "raman_active": true, "kinetic_energy": "N 94%"}, {"frequency_cm-1": 311, "symmetry": "Au (∥ b)", "relative_intensity": 0, "raman_active": false, "kinetic_energy": "N 69%, Ta 30%"}, {"frequency_cm-1": 318, "symmetry": "Bu (⊥ b)", "relative_intensity": 7, "raman_active": false, "kinetic_energy": "N 92%"}, {"frequency_cm-1": 324, "symmetry": "Bu (⊥ b)", "relative_intensity": 15, "raman_active": false, "kinetic_energy": "N 90%"}, {"frequency_cm-1": 343, "symmetry": "Ag", "relative_intensity": null, "raman_active": true, "kinetic_energy": "N 85%"}, {"frequency_cm-1": 347, "symmetry": "Bg", "relative_intensity": null, "raman_active": true, "kinetic_energy": "N 92%"}, {"frequency_cm-1": 356, "symmetry": "Au (∥ b)", "relative_intensity": 1, "raman_active": false, "kinetic_energy": "N 92%"}, {"frequency_cm-1": 358, "symmetry": "Ag", "relative_intensity": null, "raman_active": true, "kinetic_energy": "N 87%"}, {"frequency_cm-1": 369, "symmetry": "Bg", "relative_intensity": null, "raman_active": true, "kinetic_energy": "N 96%"}, {"frequency_cm-1": 387, "symmetry": "Bg", "relative_intensity": null, "raman_active": true, "kinetic_energy": "N 97%"}, {"frequency_cm-1": 392, "symmetry": "Ag", "relative_intensity": null, "raman_active": true, "kinetic_energy": "N 97%"}, {"frequency_cm-1": 398, "symmetry": "Au (∥ b)", "relative_intensity": 5, "raman_active": false, "kinetic_energy": "N 95%"}, {"frequency_cm-1": 404, "symmetry": "Bu (⊥ b)", "relative_intensity": 1, "raman_active": false, "kinetic_energy": "N 97%"}, {"frequency_cm-1": 492, "symmetry": "Ag", "relative_intensity": null, "raman_active": true, "kinetic_energy": "N 86%"}, {"frequency_cm-1": 494, "symmetry": "Au (∥ b)", "relative_intensity": 13, "raman_active": false, "kinetic_energy": "N 86%"}, {"frequency_cm-1": 678, "symmetry": "Bu (⊥ b)", "relative_intensity": 11, "raman_active": false, "kinetic_energy": "N 92%", "motion": "stretches Ta–N"}, {"frequency_cm-1": 679, "symmetry": "Bg", "relative_intensity": null, "raman_active": true, "kinetic_energy": "N 91%", "motion": "stretches Ta–N"}, {"frequency_cm-1": 685, "symmetry": "Ag", "relative_intensity": null, "raman_active": true, "kinetic_energy": "N 91%", "motion": "stretches Ta–N"}, {"frequency_cm-1": 704, "symmetry": "Bu (⊥ b)", "relative_intensity": 87, "raman_active": false, "kinetic_energy": "N 92%", "motion": "stretches Ta–N"}, {"frequency_cm-1": 706, "symmetry": "Au (∥ b)", "relative_intensity": 91, "raman_active": false, "kinetic_energy": "N 92%", "motion": "stretches Ta–N"}, {"frequency_cm-1": 727, "symmetry": "Bg", "relative_intensity": null, "raman_active": true, "kinetic_energy": "N 94%", "motion": "stretches Ta–N"}, {"frequency_cm-1": 742, "symmetry": "Bu (⊥ b)", "relative_intensity": 100, "raman_active": false, "kinetic_energy": "N 95%", "motion": "stretches Ta–N"}, {"frequency_cm-1": 787, "symmetry": "Bg", "relative_intensity": null, "raman_active": true, "kinetic_energy": "N 94%", "motion": "stretches Ta–N"}, {"frequency_cm-1": 821, "symmetry": "Ag", "relative_intensity": null, "raman_active": true, "kinetic_energy": "N 97%", "motion": "stretches Ta–N"}, {"frequency_cm-1": 835, "symmetry": "Au (∥ b)", "relative_intensity": 0, "raman_active": false, "kinetic_energy": "N 96%", "motion": "stretches Ta–N"}, {"frequency_cm-1": 948, "symmetry": "Bu (⊥ b)", "relative_intensity": 14, "raman_active": false, "kinetic_energy": "N 99%", "motion": "stretches Ta–N"}, {"frequency_cm-1": 955, "symmetry": "Bg", "relative_intensity": null, "raman_active": true, "kinetic_energy": "N 99%", "motion": "stretches Ta–N"}]}, "ground_state": {"method": "r²SCAN", "program": "dft", "energy_above_hull_meV_per_atom": 0, "magnetic_order": "none"}, "notes_on_the_results": {"notes": ["The second strongest line, at 706 cm⁻¹, is 91% as strong as the strongest, so a small error could make them change places.", "The Born charges, as means over directions and each element's atoms, are 2.44 for Sr, 3.37 for Ta and −2.75 for N. A line's dipole needn't follow from the mean Born charges, since their principal values run from −6.01 to −1.02 for N.", "The remaining notes are on the crystal's structure and ground state.", "An estimate puts this formula's other structure higher. It rests on a stored DFT result in the DFT code's r²SCAN+rVV10, shifted by a fit to the scale of the DFT code's r²SCAN. Only the shift depends on a structure that a learned potential relaxed."]}, "run_times": {"this_property": ["r²SCAN DFPT Γ-point phonons, permittivity and Born charges with their ground state (24 atoms, 40 k-points, further k-points of its own for the field's response): 67 s on 16 vCPUs (AMD EPYC)."]}}